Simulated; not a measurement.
{"formula": "BaRu2As2", "space_group": "I4/mmm", "property": "surface energy and work function", "of": {"face": "(1 0 1)", "termination": "half a plane of Ba, with Ru at 0.99 Å beneath it as cut"}, "method": {"name": "r²SCAN on a slab", "program": "dft", "known_error": "In our r²SCAN tests, work functions were 0.2 eV too low on average and up to 0.7 (37 faces of 16 crystals), and five elements' mean surface energies within 21% of measurement; compounds' are untested."}, "notes": ["Those differ slightly, which adds to the error of any difference between the runs, and can by itself fail a check.", "The surface stress is rough: in our test on one face of a metal, it went from 0.8 to 1.9 N/m with the mesh and the thickness.", "The cut leaves half of one plane on each side, and a face that ends in a whole plane can have very different values.", "The cut breaks 14.7 Ba–As (3.49 Å), 7.3 Ru–As (2.42 Å) and 7.3 Ru–Ru (2.94 Å) bonds per nm², for the two new faces together.", "The slab is bare and stoichiometric. A learned potential (PET-OMat) chose its cut and starting positions, from which r²SCAN relaxed it. A reconstruction may have been missed, and no other thickness was tried."], "structure": {"cell": {"a": 4.163, "c": 12.396}, "sites": [["Ba", "2a", 0, 0, 0], ["Ru", "4d", 0, 0.5, 0.25], ["As", "4e", 0, 0, 0.349]], "relaxed_in": "r²SCAN", "starting_structure": "a calculated one from the Materials Project", "slab": {"atoms": 40, "thickness_A": 15.8, "surface_cell": {"a": 6.86, "b": 8.33, "gamma": 72.3}}}, "values": {"surface_energy_J_per_m2": 1.39, "work_function_eV": 2.86, "tensile_surface_stress_averaged_over_directions_N_per_m": 0.9, "outer_atoms_move_out_from_slab_middle_A": {"Ba": -0.24}}, "ground_state": {"method": "r²SCAN", "program": "dft", "energy_above_hull_meV_per_atom": 0, "magnetic_order": "none"}, "notes_on_the_results": {"notes": ["Another cut of this face gives 1.32 J/m²."]}, "run_times": {"this_property": ["The learned potential PET-OMat, first guess at the structure, which DFT may not use (5 atoms): 9 s on 4 vCPUs (AMD EPYC).", "The learned potential PET-OMat, screening and relaxations of candidate slabs, 3 runs (at most 112 atoms): from 26 s (1 face) to 70 s (12 faces) on 16 vCPUs, summing to 2.0 min.", "r²SCAN relaxation in a fixed cell, 4 runs (cell with vacuum): from 38 s (20 atoms, 81 k-points, 5 steps) to 77 s (40 atoms, 30 k-points, 5 steps) on 16 vCPUs (AMD EPYC), summing to 3.3 min.", "r²SCAN single point (30 atoms, 100 k-points, cell with vacuum): 87 s on 16 vCPUs (AMD EPYC).", "r²SCAN single point, 5 runs: from 32 s (10 atoms, 1,100 k-points) to 79 s (40 atoms, 56 k-points, cell with vacuum) on 16 vCPUs (AMD EPYC), summing to 4.2 min.", "r²SCAN single point, 2 runs (5 atoms): 76 s (1,768 k-points) and 86 s (1,794 k-points) on 4 vCPUs (AMD EPYC).", "Together these used 3.1 vCPU-hours.", "These runs were for 4 cuts of its faces together."]}}